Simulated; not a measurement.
{"formula": "Na3CeSb3Se8", "space_group": "R-3m", "property": "electric field gradients and quadrupole couplings", "method": {"name": "r²SCAN+rVV10", "program": "dft", "known_error": "In our tests on 74 crystals, 83 quadrupole couplings of various elements lay typically 10% from the measured ones, and within 25% four times in five, though small ones can be far off."}, "notes": ["The gradients are for atoms at rest. Vzz is the tensor's principal value of largest size. A coupling is the size of eQVzz/h, for the isotope's tabulated quadrupole moment Q (Stone, IAEA, INDC(NDS)-0833, 2021). A site's number counts its element's sites in the structure's order.", "Spin–orbit coupling is left out, which can move the gradients at and beside Ce and Sb. In our tests it moved some heavy elements' by next to nothing, and Bi's in Bi₂Se₃ by over half.", "The remaining notes are on the crystal's structure and ground state.", "r²SCAN leaves the 4f electron of trivalent Ce at the Fermi level, which can make an insulator a metal. A partly filled 4f shell has several states in r²SCAN, and a calculation can end in one that is up to 0.1 eV per atom above the lowest.", "Without spin–orbit coupling, a narrow gap in r²SCAN+rVV10 of a compound of Sb, Te, Hg or Tl can be too wide as well as too narrow."], "caution": "The crystal's structure or ground state is in some doubt; see the notes after the results.", "values": {"sites": {"Na": {"Vzz_1e21_V_per_m2": -0.153, "asymmetry": 0.3, "isotope": "23Na", "quadrupole_coupling_size_MHz": 0.384, "highest_NQR_line_MHz": 0.195}, "Ce": {"Vzz_1e21_V_per_m2": null}, "Sb": {"Vzz_1e21_V_per_m2": -2.02, "asymmetry": 0.41, "Vzz_axis": "at 48° to its shortest bond (to Se)", "isotope": "121Sb", "quadrupole_coupling_size_MHz": 26.6, "highest_NQR_line_MHz": 7.73}, "Se1": {"Vzz_1e21_V_per_m2": -0.91, "asymmetry": 0.0}, "Se2": {"Vzz_1e21_V_per_m2": -17.8, "asymmetry": 0.08}}}, "structure": {"cell": {"a": 8.245, "c": 20.727}, "sites": [["Na", "9d", 0.5, 0, 0.5], ["Ce", "3a", 0, 0, 0], ["Sb", "9e", 0.5, 0, 0], ["Se", "6c", 0, 0, 0.2541], ["Se", "18h", 0.1663, 0.8337, 0.0769]], "relaxed_in": "r²SCAN+rVV10", "starting_structure": "a calculated one from the Alexandria database"}, "ground_state": {"method": "r²SCAN+rVV10", "program": "dft", "energy_above_hull_meV_per_atom": 55, "magnetic_order": "none"}, "notes_on_the_results": {"notes": ["In 10²¹ V/m², Vzz comes out as +4.37 (asymmetry 0.00) at Ce. That isn't given as a value, since the f shell may be partly filled, and this calculation can't be relied on for which of its orbitals are filled.", "By Löwdin's projections, Sb's p orbital along the axis of Vzz holds 0.79 electrons, and the two across it 0.78 each on average. These counts move charge from anions to cations, so they compare only between sites with like neighbours, and to about 0.03 electron. In our tests an imbalance of under 0.2 electron followed the gradient poorly.", "The remaining notes are on the crystal's structure and ground state.", "Its Ce comes out tetravalent, with no moment, which is doubtful in a compound without N, O, F or Cl: in our tests Ce was trivalent in all 30 such compounds that had a gap and a measured structure, though most of their formulas ask for that. So the real crystal, if it exists, may have moments on Ce, and then a narrower gap or none, whatever the method's usual error."]}, "run_times": {"this_property": ["r²SCAN+rVV10 single point with electric field gradients (15 atoms, 98 k-points): 82 s on 4 vCPUs (Intel Xeon).", "r²SCAN+rVV10 single point (15 atoms, 98 k-points): 1.7 min on 4 vCPUs (Intel Xeon).", "Together these used 12 vCPU-minutes."]}}